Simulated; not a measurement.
{"formula": "BaAlIO6", "space_group": "P312", "property": "spin–orbit splittings at the band edges", "method": {"name": "r²SCAN with spin–orbit coupling", "program": "dft", "known_error": "In our tests on 11 semiconductors with no atom heavier than tellurium, r²SCAN's split-off energies were typically 5% under the measured ones (in Carrier and Wei, arXiv:cond-mat/0403409), while its gaps are usually too narrow, and its spin splittings have had only one test against measurement (Sakano et al., arXiv:1205.3005)."}, "notes": ["The bands, and so the gap, were made self-consistent with spin–orbit coupling, with no atom moved.", "Coordinates of k are in the reciprocal axes of the conventional cell.", "The remaining notes are on the crystal's structure and ground state.", "The gap in r²SCAN is typically 20 to 30% too narrow, by our tests."], "structure": {"cell": {"a": 5.065, "c": 5.833}, "sites": [["Ba", "1a", 0, 0, 0], ["Al", "1d", "1/3", "2/3", 0.5], ["I", "1f", "2/3", "1/3", 0.5], ["O", "6l", 0.3882, 0.0044, 0.6831]], "relaxed_in": "r²SCAN", "starting_structure": "a calculated one, made by putting other elements into a structure from the Materials Project or the Crystallography Open Database and relaxing it with the learned potential PET-OMat"}, "values": {"r²SCAN_gap_without_the_coupling_eV": 3.6, "r²SCAN_gap_with_the_coupling_eV": 3.58, "valence_top_at": "near k = (0.16, 0.15, 0.09)", "conduction_bottom_at": "Γ", "valence_spin_splitting_meV": 28, "conduction_spin_splitting_meV": 0, "conduction_spin_splitting_coefficient_α_eV_Å": "under 0.05"}, "ground_state": {"method": "r²SCAN", "program": "dft", "energy_above_hull_meV_per_atom": 0, "magnetic_order": "none"}, "notes_on_the_results": {"notes": ["Without the coupling, neither edge is a threefold level that lies clear of the other bands, so no split-off energy is given.", "Spins at the valence edge: the band's two branches lie 28 meV apart. The edge is a valley away from the k-points at which time reversal makes them meet, so it has no linear coefficient.", "Spins at the conduction edge: the band's two branches lie within 1 meV of each other. Near Γ they have no splitting that is linear in k, or one with a coefficient under 0.05 eV Å."]}, "run_times": {"this_property": ["r²SCAN+SOC single point with band energies (9 atoms, 81 k-points, with a search for the band edges over many further k-points): 11 s on 16 vCPUs (Intel Xeon)."]}}